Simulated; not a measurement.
{"formula": "Na3OsO4", "space_group": "P2/c", "property": "relaxed structure and formation energy", "method": {"name": "r²SCAN", "program": "dft", "known_error": "On oxides and halides in our tests, it missed measured formation enthalpies by 0.07 eV per atom and volumes by 1% on average. Its competing phases and elements may have used any of our builds. Put on one zero, their energies agreed within 0.13 meV per atom in nine of ten, but about one magnetic run in fifty ended in another state."}, "notes": ["A learned potential took the relaxation's first steps, and DFT finished it. No distortion of lower symmetry was looked for, except any that an order of spins or orbitals brings, so the crystal may be unstable against one.", "The values with spin–orbit coupling rest on a further run, with no atom moved and the spins started along c. All the others leave it out.", "The hull is built from a list of measured and predicted phases of these elements, in the same method. Most of those were relaxed by a learned potential and then loosely by DFT, which in a few left the potential's cell as it was.", "In our tests the cohesive energies of 22 transition metals missed by 0.4 eV per atom on average, and a compound carries its elements' errors in proportion.", "A label such as Na1 counts that element's sites, in the structure's order.", "The formation energy is relative to bcc Na, hcp Os and O₂ molecules.", "Its gap is called direct or indirect in the zone of the magnetic cell, which is twice as large as the crystal's primitive cell and folds its bands.", "With spin–orbit coupling a gap in r²SCAN is usually too narrow, so it needn't be nearer the real one than the gap without.", "The magnetic orders were compared without spin–orbit coupling, which is strong on Os, and can change which is lowest.", "r²SCAN can choose the wrong magnetic order, or give one to a crystal that really has none."], "caution": "Some of these results are doubtful; see the notes after them.", "structure": {"cell": {"a": 5.671, "b": 6.449, "c": 5.441, "beta": 109.75}, "sites": [["Na", "2e", 0, 0.1219, 0.25], ["Na", "2e", 0, 0.6152, 0.25], ["Na", "2f", 0.5, 0.3801, 0.25], ["Os", "2f", 0.5, 0.87, 0.25], ["O", "4g", 0.2769, 0.3335, 0.5402], ["O", "4g", 0.3048, 0.0996, 0.9933]], "relaxed_in": "r²SCAN", "before_relaxation": {"source": "a calculated one from the Alexandria database", "space_group": "P2/c", "cell": {"a": 5.776, "b": 6.566, "c": 5.482, "beta": 109.45}, "sites": [["Na", "2e", 0, 0.1208, 0.25], ["Na", "2e", 0, 0.6221, 0.25], ["Na", "2f", 0.5, 0.382, 0.25], ["Os", "2f", 0.5, 0.8726, 0.25], ["O", "4g", 0.2786, 0.3299, 0.5413], ["O", "4g", 0.302, 0.1023, 0.995]]}}, "values": {"formation_energy_eV_per_atom": -1.6, "energy_above_hull_meV_per_atom": 0, "cohesive_energy_eV_per_atom": 4.44, "band_gap_eV": 1.5, "gap_is_direct": false, "least_direct_gap_eV": 1.55, "density_g_per_cm3": 5.73, "volume_Å3_per_atom": 11.71, "magnetic_order": "antiferromagnetic", "kind_of_order_is_decided_in_this_method": true, "net_moment_μB_per_formula_unit": 0.0, "formation_energy_with_spin_orbit_eV_per_atom": -1.601, "band_gap_with_spin_orbit_eV": 1.22, "dimensions_of_bonding": 3, "is_polar": false, "nearest_neighbours_Å": {"Os–O": 1.91, "Na–O": 2.26}, "neighbours": {"Na1": "6 O (2 at 2.27, 2 at 2.29 and 2 at 2.57 Å) [NaO₆ octahedron, uneven bonds, angles 76 to 106°]", "Na2": "6 O (2 at 2.26, 2 at 2.56 and 2 at 2.57 Å, the nearest two 163° apart) [NaO₆ octahedron, uneven bonds, angles 72 to 100°]", "Na3": "6 O (2 at 2.31, 2 at 2.32 and 2 at 2.35 Å) [NaO₆ octahedron, angles 74 to 105°]", "Os": "6 O (2 at 1.91, 2 at 2.00 and 2 at 2.08 Å) [OsO₆ octahedron, angles 77 to 95°]", "O1": "1 Os at 1.91 Å and 5 Na at 2.26 to 2.57 Å", "O2": "2 Os at 2.00 and 2.08 Å (103° apart) and 4 Na at 2.29 to 2.57 Å"}, "shortest_distances_of_other_pairs_Å": {"Na–Na": 3.1, "Na–Os": 3.16, "Os–Os": 3.2}, "lowest_mixture_of_other_formulas": [{"formula": "Na5OsO6", "space_group": "C2/m", "share_of_atoms": 0.833, "formation_energy_eV_per_atom": -1.619, "structure_is_from": "the Materials Project"}, {"formula": "NaOsO3", "space_group": "P2_1/m", "share_of_atoms": 0.139, "formation_energy_eV_per_atom": -1.445, "structure_is_from": "our own calculations"}, {"formula": "Os", "share_of_atoms": 0.028}], "energy_above_that_mixture_meV_per_atom": -50}, "notes_on_the_results": {"notes": ["Through its 6 O, Na1 shares edges with 8 Na and 4 Os, and corners with 4 Na (Na–O–Na 161 to 164°) and 2 Os. Through its 6 O, Na2 shares edges with 10 Na and 2 Os, and corners with 2 Na (Na–O–Na 161°) and 4 Os. Through its 6 O, Na3 shares edges with 8 Na and 4 Os, and corners with 6 Na (Na–O–Na 161 to 164°). Through its 6 O, Os shares edges with 10 Na and 2 Os, and corners with 6 Na.", "Learned potentials relaxed some other structures of this formula and put them higher, and DFT didn't calculate them. The nearest is in space group Pmn2_1, and is estimated to lie about 125 meV per atom higher.", "The relaxed crystal is itself among the listed phases, one built by analogy with a form of Na₃FeO₄.", "Its band edges weren't searched for again with spin–orbit coupling, so its gap with that may be too wide.", "Without a U, the gap in r²SCAN of a compound with moments on an open d shell can be several times too narrow."]}, "run_times": {"relaxation_and_ground_state": ["The learned potential PET-MAD, first guess at the structure, which DFT may not use (16 atoms): 15 s on 4 vCPUs (AMD EPYC).", "r²SCAN single point, 9 runs (16 atoms): from 10 s (60 k-points, light settings) to 24 s (60 k-points, spin-polarised, light settings) on 4 vCPUs (Intel Xeon), summing to 2.4 min.", "r²SCAN single point, 13 runs (spin-polarised): from 10 s (32 atoms, 30 k-points, light settings) to 24 s (32 atoms, 108 k-points) on 16 vCPUs, summing to 3.2 min.", "r²SCAN relaxation, 2 runs (spin-polarised, 7 steps): 17 s (16 atoms, 120 k-points) and 25 s (32 atoms, 30 k-points) on 16 vCPUs (Intel Xeon).", "r²SCAN single point with band energies, 4 runs (32 atoms, spin-polarised): from 27 s (16 k-points, bands at 14 k-points) to 56 s (108 k-points, bands at 71 k-points) on 16 vCPUs (Intel Xeon), summing to 2.7 min.", "r²SCAN+SOC single point with band energies (32 atoms, 16 k-points, bands at 14 k-points): 33 s on 16 vCPUs (Intel Xeon).", "Together these used 2.1 vCPU-hours."]}}